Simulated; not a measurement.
{"formula": "Mo2Co3Rh3", "space_group": "Amm2", "property": "magnetic ground state among collinear orders", "method": {"name": "r²SCAN", "program": "dft", "known_error": "On metals of V to Ni other than oxides and halides in our tests, it told rightly whether a magnet has a net moment or is an antiferromagnet in 82 of 96, made strong magnets' net moments 14% too large on average, and gave moments to 13 of 22 that have no magnetic order. Its competing phases and elements may have used any of our builds. Put on one zero, their energies agreed within 0.13 meV per atom in nine of ten, but about one magnetic run in fifty ended in another state."}, "notes": ["The moments are spins alone, and a site's is that within a sphere whose radius is about 0.4 of its atom's shortest bond.", "A label such as Mo1 counts that element's sites, in the structure's order.", "r²SCAN puts the magnetic metals Cr, Fe and Co too low in energy beside many of their compounds, so one that has been made can seem unstable, most of all where that element is among its competing phases.", "Plain r²SCAN's moments in the antiferromagnetic metals that we tested were about right where the measured ones are large, but 1 to 2 μB too high where those are about 2 μB or less. Plain r²SCAN also gives moments, small or large, to many metals that have no magnetic order."], "caution": "Some of these results are doubtful; see the notes after them.", "values": {"magnetic_order": "antiferromagnetic", "kind_of_order_is_decided_in_this_method": true, "net_moment_μB_per_formula_unit": 0.0, "site_moments_μB": {"Mo1": [0.07, -0.07], "Co1": [1.45, -1.45], "Co2": [1.59, -1.59], "Rh1": [0.05, -0.05], "Rh2": [0.09, -0.09]}, "list_of_orders": [{"order": "the ground state's order (spins opposed in none of the Co2–Co2 pairs at 2.59 Å, none of the Co1–Co2 pairs at 2.60 Å, none of the Co2–Co2 pairs at 2.73 Å and all at 4.57 Å)", "energy_meV_per_magnetic_atom": -25}, {"order": "parallel spins", "energy_meV_per_magnetic_atom": 0}, {"order": "spins opposed in none of the Co2–Co2 pairs at 2.59 Å, none of the Co1–Co2 pairs at 2.60 Å, all of the Co2–Co2 pairs at 2.73 Å and half at 4.57 Å", "energy_meV_per_magnetic_atom": 7.5}, {"order": "spins opposed in all of the Co2–Co2 pairs at 2.59 Å, half of the Co1–Co2 pairs at 2.60 Å, none of the Co2–Co2 pairs at 2.73 Å and half at 4.57 Å", "energy_meV_per_magnetic_atom": 40}]}, "structure": {"cell": {"a": 4.268, "b": 5.334, "c": 9.124}, "sites": [["Mo", "2a", 0, 0, 0], ["Mo", "2b", 0.5, 0, 0.3356], ["Co", "2a", 0, 0, 0.4964], ["Co", "4e", 0.5, 0.2444, 0.5787], ["Rh", "2b", 0.5, 0, 0.8317], ["Rh", "4d", 0, 0.2485, 0.7416]], "relaxed_in": "r²SCAN", "starting_structure": "a calculated one from the Open Quantum Materials Database"}, "ground_state": {"method": "r²SCAN", "program": "dft", "energy_above_hull_meV_per_atom": 85}, "notes_on_the_results": {"notes": ["By their coarse meshes of k-points, the list's energies can be several meV off.", "Spins are parallel out to 4.27 Å, and opposed in all of the Co2–Co2 pairs at 4.56 Å and in all of the Co1–Co2 pairs at 4.58 Å.", "This is the lowest state found from 14 collinear starts. The list's distances and energies, per Co, are from rougher runs with fewer k-points, on the structure relaxed from parallel spins. With the two compared states relaxed and with the full k-points, this state lies 25 meV per Co below parallel spins. The list leaves out further states, from +29 up."]}}